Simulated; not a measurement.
{"formula": "C10H16MgO14", "space_group": "P2/m", "property": "band gap", "method": {"name": "HSE06, without phonons or spin–orbit coupling, but for the values that name the coupling", "program": "dft", "known_error": "In our tests on crystals of molecules or rare-gas atoms, HSE06's gap was 2 to 4.6 eV narrower than our G₀W₀'s and 3.8 narrower than one measured band gap, though 0.3 above one edge of absorption."}, "notes": ["Coordinates of k are in the reciprocal axes of the conventional cell."], "structure": {"cell": {"a": 6.197, "b": 9.935, "c": 6.403, "beta": 114.4}, "sites": [["Mg", "1a", 0, 0, 0], ["H", "2j", 0.5, 0.2552, 0], ["H", "2n", 0.1896, 0.5, 0.3775], ["H", "4o", 0.0696, 0.267, 0.1341], ["H", "4o", 0.2876, 0.078, 0.418], ["H", "4o", 0.2839, 0.0784, 0.7927], ["C", "2j", 0.5, 0.3638, 0], ["C", "4o", 0.2945, 0.3334, 0.5868], ["C", "4o", 0.3927, 0.4288, 0.7892], ["O", "2i", 0, 0.2089, 0], ["O", "2m", 0.2389, 0, 0.856], ["O", "2m", 0.2699, 0, 0.3196], ["O", "4o", 0.1922, 0.381, 0.3812], ["O", "4o", 0.3172, 0.211, 0.6208]], "relaxed_in": "r²SCAN+rVV10", "starting_structure": "a measured one from the Crystallography Open Database"}, "values": {"band_gap_eV": 4.04, "gap_type": "indirect", "valence_top_at": "zone-boundary point k = (0, 0.5, 0)", "conduction_bottom_at": "zone-boundary point k = (0, 0.5, 0.5)", "least_direct_gap_eV": 4.11, "least_direct_gap_at": "zone-boundary point k = (0, 0.5, 0.5)", "band_gap_with_spin_orbit_eV": 4.04}, "ground_state": {"method": "r²SCAN+rVV10", "program": "dft", "energy_above_hull_meV_per_atom": 81, "band_gap_eV": 2.95, "magnetic_order": "none"}, "notes_on_the_results": {"notes": ["Spin–orbit coupling doesn't change the gap in r²SCAN on this structure, and so is taken not to change HSE06's."]}, "run_times": {"this_property": ["HSE06 single point with band energies (41 atoms, 32 k-points, bands at 2 k-points): 27 s on 16 vCPUs (AMD EPYC).", "r²SCAN single point (41 atoms, 32 k-points): 11 s on 4 vCPUs (AMD EPYC).", "r²SCAN single point (41 atoms, 108 k-points): 10 s on 16 vCPUs (AMD EPYC).", "r²SCAN single point with band energies, 2 runs (41 atoms, 32 k-points): 10 s (bands at 50 k-points) and 17 s (bands at 86 k-points) on 16 vCPUs (AMD EPYC).", "r²SCAN+SOC single point with band energies (41 atoms, 32 k-points, with a search for the band edges over many further k-points): 19 s on 16 vCPUs (AMD EPYC).", "Together these used 23 vCPU-minutes.", "Of these, the runs added for a study of the band edges with spin–orbit coupling (methods run: r²SCAN, r²SCAN+SOC) used 16 vCPU-minutes.", "A calculation may also rest on runs that weren't added for it."]}}